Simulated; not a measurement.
{"formula": "C8H8CdN6S2", "space_group": "P2_1/c", "property": "vacancy", "of": {"defect": "N vacancy", "site": ["N", "4e", 0.1196, 0.1746, 0.4429], "charge": 0}, "method": {"name": "r²SCAN+rVV10 supercell, relaxed in a fixed cell", "program": "dft", "known_error": "In 25 pure metals the vacancy's energy was 0.3 eV from the measured one on average and up to 1.1 eV off, and five vacancies other than O's in compounds with a gap were 0.2 to 1.1 eV too low; no alloy or metallic compound was checked, and of magnetic compounds only two oxides, whose O vacancies were 0.3 and 0.9 eV too high."}, "notes": ["It is in a supercell of 100 atoms that repeats every 9.5 Å.", "In the compound the chemical potential of N is at most its element's, and wherever it is lower, the vacancy costs less by as much.", "Only the neutral defect was calculated, though in a crystal with a gap a charged one may cost less.", "An element's sites are numbered in the order in which the structure lists them.", "The remaining notes are on the crystal's structure and ground state.", "The gap in r²SCAN+rVV10 is typically 20 to 30% too narrow, by our tests."], "structure": {"cell": {"a": 7.689, "b": 5.641, "c": 14.198, "beta": 107.77}, "sites": [["Cd", "2a", 0, 0, 0], ["C", "4e", 0.0833, -0.0015, 0.3972], ["C", "4e", 0.3555, 0.6881, 0.134], ["C", "4e", 0.4365, 0.0322, 0.0945], ["C", "4e", 0.4585, 0.199, 0.3282], ["N", "4e", 0.1196, 0.1746, 0.4429], ["N", "4e", 0.2915, 0.6031, 0.5857], ["N", "4e", 0.4108, 0.082, 0.854], ["H", "4e", 0.2647, 0.5455, 0.1378], ["H", "4e", 0.2821, 0.0166, 0.8393], ["H", "4e", 0.3583, 0.0744, 0.2863], ["H", "4e", 0.4342, 0.2085, 0.0647], ["S", "4e", 0.0294, 0.7448, 0.8323]], "relaxed_in": "r²SCAN+rVV10", "starting_structure": "a measured one from the Crystallography Open Database"}, "values": {"formation_energy_with_its_atom_put_in_its_element_eV": 3.28, "the_same_with_no_atom_moved_eV": 4.02, "element_as": "N₂ molecules", "change_of_net_moment_muB": 1.0}, "ground_state": {"method": "r²SCAN+rVV10", "program": "dft", "energy_above_hull_meV_per_atom": 196, "magnetic_order": "none"}, "notes_on_the_results": {"notes": ["Of the sites that DFT relaxed, the cheapest is N1.", "Relaxing moves the nearest atom, C, by 0.68 Å inwards. The distances that shorten by 0.4 Å or more, to under 3.6 Å, are 1 C–Cd from 3.33 to 2.29 Å, 1 C–N from 3.72 to 3.30 Å, 1 C–C from 4.19 to 3.56 Å, 1 C–N from 4.33 to 3.47 Å and 2 C–H from 3.39 to 2.97 Å. One further S atom moves by 0.9 Å.", "The crystal's gap in r²SCAN+rVV10 is 4.58 eV, and the vacancy leaves 1.0 electrons in it, about 2.0 eV above the valence band, and 2.0 empty states in it, about 3.0 eV above the valence band, and 1.0 empty states in it, about 3.7 eV above the valence band.", "A learned potential (PET-OMat) gave DFT its first guesses, and found no other low minimum by pushing the atoms around this vacancy. From the undistorted crystal, DFT reached the same energy. Also relaxed: N3 from its first guess, 0.11 eV higher (its largest move is C's 1.12 Å, its shortest new contact is C–H at 1.08 Å and its highest filled level lies about 1.3 eV above the valence band); N3 from the undistorted crystal, 0.32 eV higher (its largest move is H's 1.37 Å, its shortest new contact is C–H at 1.08 Å and its highest filled level lies about 0.6 eV above the valence band). A further site was relaxed only with that potential, which can't rule out N2.", "The remaining notes are on the crystal's structure and ground state.", "Its volume ends 6% smaller than in the measured structure from which it began. The calculation leaves out thermal and zero-point expansion."]}, "run_times": {"this_property": ["The learned potential PET-OMat, relaxations of a supercell with a vacancy (99 atoms, 3 defect positions): 5.3 min on 16 vCPUs (AMD EPYC).", "r²SCAN+rVV10 relaxation in a fixed cell, 11 runs (9 k-points): from 42 s (100 atoms, 7 steps) to 74 s (99 atoms, 15 steps) on 16 vCPUs (AMD EPYC), summing to 11 min.", "r²SCAN+rVV10 single point, 16 runs: from 8 s (50 atoms, 18 k-points) to 56 s (99 atoms, 16 k-points, spin-polarised) on 16 vCPUs, summing to 8.6 min.", "Together these used 6.7 vCPU-hours.", "Its runs, timed or not, include those on the perfect crystal, but not any shared ones behind its element's energy."]}}